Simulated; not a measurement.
{"formula": "NbVPt2", "space_group": "P4/mmm", "property": "Bader charges", "method": {"name": "r²SCAN, with Bader's analysis of the density", "program": "our DFT code", "known_error": "In our tests on over 100 crystals, our DFT code's and VASP's mean charges of an element differed by 0.01 e in the median, and by about 0.3 e at most, in perchlorates, where our DFT code's match a calculation with all the electrons."}, "notes": ["A Bader charge is not an oxidation state: in a salt it's usually smaller, and in an alloy it also counts how the atoms share the space.", "Our own script averages the atoms' charges, and gives any maximum of the density on a bond between two like atoms of a non-metal or metalloid to those atoms.", "Electrons between the atoms, as in an electride, count as an atom's unless the density has a maximum there.", "The values leave out spin–orbit coupling."], "structure": {"cell": {"a": 3.872, "c": 4.029}, "sites": [["Nb", "1a", 0, 0, 0], ["V", "1c", 0.5, 0.5, 0], ["Pt", "2e", 0, 0.5, 0.5]], "relaxed_in": "r²SCAN", "starting_structure": "a calculated one from the Alexandria database"}, "values": {"mean_charges_e": {"Nb": 1.2, "V": 1.02, "Pt": -1.11}, "mean_basin_volumes_Å3": {"Nb": 12.9, "V": 10.1, "Pt": 18.7}}, "ground_state": {"method": "r²SCAN", "program": "our DFT code", "energy_above_hull_meV_per_atom": 42, "magnetic_order": "none"}, "run_times": {"this_property": ["Our DFT code, r²SCAN single point with Bader charges (4 atoms, 3,456 k-points): 23 s on 4 vCPUs (AMD EPYC)."]}}